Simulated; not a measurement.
{"formula": "CuF2", "space_group": "P2_1/c", "property": "relaxed structure and ground state", "method": {"name": "optB88-vdW", "program": "VASP 6.6.1", "in_general": "The crystal is relaxed with density functional theory in VASP, a plane-wave PAW code, using optB88-vdW, a nonlocal van der Waals functional, with spin. DFT starts from a learned potential's guess (PET-MAD or PET-OMat) where that lies near the starting structure, and from the starting structure too where the guess goes far. A few collinear magnetic orders are tried wherever a moment survives, and the relaxation keeps the starting symmetry unless such an order lowers it. All this is at 0 K, for perfectly ordered crystals, without zero-point energy, spin–orbit coupling or a Hubbard U. VASP gives the energies, forces and stresses, and our own optimiser moves the atoms and the cell, with the stress corrected for the finite cutoff."}, "structure": {"cell": {"a": 3.363, "b": 4.582, "c": 5.352, "beta": 120.42}, "sites": [["Cu", "2a", 0, 0, 0], ["F", "4e", 0.2477, 0.2001, 0.7903]], "relaxed_in": "optB88-vdW", "starting_structure": "a measured one from the Crystallography Open Database", "before_relaxation": {"space_group": "P2_1/c", "cell": {"a": 3.309, "b": 4.569, "c": 5.362, "beta": 121.11}, "sites": [["Cu", "2a", 0, 0, 0], ["F", "4e", 0.2558, 0.2032, 0.7951]]}}, "values": {"volume_Å3_per_atom": 11.85, "density_g_per_cm3": 4.74, "formation_energy_eV_per_atom": -1.676, "band_gap_eV": 0.58, "least_direct_gap_eV": 0.81, "magnetic_order": "antiferromagnetic", "net_spin_moment_μB_per_formula_unit": 0.0, "largest_atomic_spin_moment_μB": 0.62}, "measured": ["Measured at an unlisted temperature: a = 3.309 Å, b = 4.569 Å, c = 5.362 Å and β = 121.11° (Fischer et al., Journal of Physics and Chemistry of Solids 35, 1683, 1974; COD 1533167). The relaxed volume is 2.5% larger. In the measured cell, the relaxed fractional coordinates put every atom within 0.03 Å of its measured place."], "notes_on_the_results": {"notes": ["Relaxed CuF₂: space group P2_1/c, 6 atoms in the primitive cell, 11.85 Å³ per atom, 4.74 g/cm³", "Neighbours: Cu has 6 F (2 at 1.92, 2 at 1.93 and 2 at 2.37 Å) [CuF₆ octahedron, uneven bonds, angles 78 to 102°]. F has 3 Cu (1 at 1.92, 1 at 1.93 and 1 at 2.37 Å, the nearest two 132° apart). The shortest Cu–Cu distance is 3.36 Å.", "The strongest bonds, judged by their lengths, form a three-dimensional network, which would be layers without the Cu–F bonds of 2.37 Å or more.", "Formation energy: −1.676 eV per atom, from fcc Cu (space group Fm-3m) and F₂ molecules.", "Magnetism: antiferromagnetic, with no net moment. Spins are opposed in all of the Cu–Cu pairs at 3.36 Å and in all at 3.52 Å. The spins form alternating (1 0 −2) layers, 2.5 Å apart. The moments within atomic spheres, whose radii are about 0.4 of each atom's shortest bond and so grow with it, are Cu ±0.62 μB.", "This is the lowest state found from 12 collinear starts. On the structure relaxed from parallel spins, rougher runs with fewer k-points give the states these energies in meV per Cu, by the share of Cu–Cu pairs that are opposed: this order (all at 3.33 Å, all at 3.52 Å and none at 4.56 Å), −26; half at 3.33 Å, all at 3.52 Å and none at 4.56 Å, −22; none at 3.33 Å, half at 3.52 Å and all at 4.56 Å, −17.1; none at 3.33 Å, all at 3.52 Å and none at 4.56 Å, −16.2; parallel, 0. With each relaxed and with the full k-points, this state lies 36 meV per Cu below parallel spins. The list leaves out further states, from −16.2 up. In the list, the state at 0 is a metal.", "Band gap (optB88-vdW): 0.58 eV, indirect. The least direct gap is 0.81 eV. That is in the zone of the magnetic cell, which is twice as large as the crystal's primitive cell and folds its bands."]}, "run_times": {"this_calculation": ["VASP, optB88-vdW single point, 17 runs: from 25 s (6 atoms, 72 k-points, spin-polarised, light settings) to 2.5 min (12 atoms, 96 k-points, spin-polarised, light settings) on 16 vCPUs, summing to 20 min.", "VASP, optB88-vdW single point (24 atoms, 50 k-points, spin-polarised, light settings): 1.8 min on 32 vCPUs (AMD EPYC).", "The learned potential PET-OMat, finite-difference Hessian to precondition DFT's relaxation, 4 runs: from 8 s (6 atoms) to 11 s (12 atoms) on 4 vCPUs (AMD EPYC), summing to 39 s.", "VASP, optB88-vdW relaxation, 4 runs (spin-polarised): from 5.2 min (12 atoms, 72 k-points, 4 steps) to 10 min (12 atoms, 150 k-points, 3 steps) on 16 vCPUs, summing to 27 min.", "VASP, optB88-vdW single point with band energies (12 atoms, 150 k-points, bands at 377 k-points, spin-polarised): 9.0 min on 16 vCPUs (AMD EPYC).", "Together these used 16 vCPU-hours."]}}